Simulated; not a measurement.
{"material": "amorphous Si₀.₉Al₀.₁O₁.₉₅ on Si", "family": "amorphous insulators on silicon, germanium and other cubic channels", "design": {"channel": "Si", "host": "Si", "guest": "Al", "share": 0.1, "nitrogen": 0}, "what": "one periodic stack of amorphous Si₀.₉Al₀.₁O₁.₉₅ and Si(001), with two interfaces", "formula": "Al4O100Si127", "method": "A stack is periodic, with two abrupt interfaces on Si(001), and has no native oxide, interlayer, hydrogen or fixed charge. The insulator has just enough extra anions to take the electrons of the faces' cut bonds. The insulator was melted and quenched between the faces by the learned potential PET-MAD, with every mass set to 25 u, under restraints that keep the channel whole, its back bonds free of anions, the anions apart and the film unpolarised. Then r²SCAN relaxed it for up to about eight steps at one k-point, with the channel's inner planes held, and lined up the two sides by the potentials at their atoms. The insulator's edges are medians over 6 cells of the glass alone, which PET-MAD quenched and r²SCAN relaxed. They are from PBE0 with 1/ε∞ of exact exchange, in one snapshot of PET-MAD's zero-point and 300 K vibrations. The channel's edges are HSE06's at r²SCAN's lattice, with the valence edge raised as spin–orbit coupling raises r²SCAN's. The code is our DFT code, but for the channel's lattice and spin–orbit shift and the glass's ε∞, which are VASP's.", "check_against_measurements": {"summary": "This method failed its check, against internal photoemission from one group on 12 channels and photoemission from seven groups on silicon. Between channels, a change in the insulator's conduction edge over the channel's valence edge was 0.68 eV off (root mean square), where 0.5 was allowed and predicting no change gives 0.70. A change of insulator was 0.69 eV off for electrons, against 0.64, and 0.87 for holes, against 0.92. Without silica, both were about twice as far off as predicting no change. Against internal photoemission, the conduction edges of insulators other than silica lay 0.5 eV too low on silicon, on average, and 0.5 eV too high on germanium. Barriers for holes were 0.7 eV too high on average, and Al₂O₃'s and HfO₂'s on silicon 0.9 to 2.3 eV too high. Nine of the alloy channels weren't compared, SiGe among them. The channel's gap, which the barrier for electrons subtracts, is unchecked, as are the density, the permittivity and the bonds.", "properties": {}}, "caveats": ["The potential feels no long-range field, and it sets where the ions near the interface end up, and so the interface's dipole. Melting eight pairs again in r²SCAN moved their mean barriers by up to 0.7 eV, and the standard errors leave that out.", "A stack has a gap if r²SCAN gives it over 0.3 eV at its one k-point. The others are averaged in, and the mean is unsound if they are the majority.", "By our own rule, a cell is partly crystallised if its cations' strongest Bragg peak is over half a perfect crystal's. Glassy ones have 0.15 to 0.4 of it, and some lie between.", "The hybrid's gaps of these glasses can miss those of real films by about 2 eV either way. Silica's is 9.9 eV against a measured 8.9 (Afanas'ev and Stesmans, 2000)."], "against_photoemission": "This very pair wasn't compared. In the check's SiO₂ on Si, the insulator's conduction edge over the channel's valence edge is 0.11 eV below the median of 3 series of measurements (whose values span 0.2 eV), and the barrier for holes is 1.13 eV above the median of 5 series of measurements (whose values span 0.5 eV). This design may miss by another amount.", "this_stack": {"electron_barrier_ev": 2.727, "hole_barrier_ev": 5.477, "r2scan_gap_at_one_k_point_ev": 0.001}, "mean_of_all_stacks": {"electron_barrier_ev": 3.134, "hole_barrier_ev": 5.068, "percent_with_a_gap": 90.0}, "partly_crystallised": false, "strongest_bragg_peak_of_the_cations": 0.183, "mean_atom_of_the_channel_faces": {"bonds_to_insulator_anions": 2.062, "bonds_to_insulator_cations": 0.0, "bonds_along_the_face": 0.0, "share_with_under_four_bonds": 0.062}, "largest_force_left_ev_angstrom": 0.068, "quench_ps": 13.8, "structure_from_learned_potential": {"lattice_angstrom": [[10.88, 0.0, 0.0], [0.0, 10.88, 0.0], [0.0, 0.0, 33.373]], "sites_fractional": [["Si", 0.0329, 0.0304, 0.4014], ["Si", 0.2486, 0.2282, 0.3966], ["Si", 0.0256, 0.5328, 0.4218], ["Si", 0.2189, 0.753, 0.4059], ["Si", 0.5603, 0.9902, 0.4161], ["Si", 0.7255, 0.2343, 0.4065], ["Si", 0.5079, 0.522, 0.4004], ["Si", 0.7286, 0.7129, 0.4045], ["Si", 0.1255, 0.3866, 0.3711], ["Si", 0.393, 0.0986, 0.3684], ["Si", 0.1182, 0.8785, 0.3608], ["Si", 0.3688, 0.6431, 0.3664], ["Si", 0.618, 0.3714, 0.3648], ["Si", 0.8754, 0.1337, 0.3677], ["Si", 0.6391, 0.8668, 0.3653], ["Si", 0.8829, 0.6109, 0.3708], ["Si", 0.003, 0.2591, 0.3276], ["Si", 0.2551, 0.9986, 0.3246], ["Si", 0.9923, 0.7436, 0.326], ["Si", 0.2492, 0.5056, 0.3273], ["Si", 0.4964, 0.2415, 0.326], ["Si", 0.7559, 0.0035, 0.3263], ["Si", 0.5008, 0.7556, 0.3254], ["Si", 0.7521, 0.4965, 0.327], ["Si", 0.125, 0.125, 0.2852], ["Si", 0.375, 0.375, 0.2852], ["Si", 0.125, 0.625, 0.2852], ["Si", 0.375, 0.875, 0.2852], ["Si", 0.625, 0.125, 0.2852], ["Si", 0.875, 0.375, 0.2852], ["Si", 0.625, 0.625, 0.2852], ["Si", 0.875, 0.875, 0.2852], ["Si", 0.0, 0.0, 0.2445], ["Si", 0.25, 0.25, 0.2445], ["Si", 0.0, 0.5, 0.2445], ["Si", 0.25, 0.75, 0.2445], ["Si", 0.5, 0.0, 0.2445], ["Si", 0.75, 0.25, 0.2445], ["Si", 0.5, 0.5, 0.2445], ["Si", 0.75, 0.75, 0.2445], ["Si", 0.125, 0.375, 0.2037], ["Si", 0.375, 0.125, 0.2037], ["Si", 0.125, 0.875, 0.2037], ["Si", 0.375, 0.625, 0.2037], ["Si", 0.625, 0.375, 0.2037], ["Si", 0.875, 0.125, 0.2037], ["Si", 0.625, 0.875, 0.2037], ["Si", 0.875, 0.625, 0.2037], ["Si", 0.0, 0.25, 0.163], ["Si", 0.25, 0.0, 0.163], ["Si", 0.0, 0.75, 0.163], ["Si", 0.25, 0.5, 0.163], ["Si", 0.5, 0.25, 0.163], ["Si", 0.75, 0.0, 0.163], ["Si", 0.5, 0.75, 0.163], ["Si", 0.75, 0.5, 0.163], ["Si", 0.125, 0.125, 0.1222], ["Si", 0.375, 0.375, 0.1222], ["Si", 0.125, 0.625, 0.1222], ["Si", 0.375, 0.875, 0.1222], ["Si", 0.625, 0.125, 0.1222], ["Si", 0.875, 0.375, 0.1222], ["Si", 0.625, 0.625, 0.1222], ["Si", 0.875, 0.875, 0.1222], ["Si", 0.9934, 0.0042, 0.0826], ["Si", 0.2482, 0.2539, 0.0816], ["Si", 0.0002, 0.4934, 0.0799], ["Si", 0.2562, 0.7478, 0.0825], ["Si", 0.497, 0.0016, 0.0839], ["Si", 0.7501, 0.2582, 0.0764], ["Si", 0.5012, 0.504, 0.0778], ["Si", 0.746, 0.7542, 0.0818], ["Si", 0.1218, 0.3617, 0.0362], ["Si", 0.3801, 0.1323, 0.0436], ["Si", 0.1268, 0.879, 0.0475], ["Si", 0.385, 0.6419, 0.0363], ["Si", 0.6227, 0.3898, 0.0311], ["Si", 0.8773, 0.1216, 0.0365], ["Si", 0.6077, 0.8716, 0.0444], ["Si", 0.8751, 0.6298, 0.0425], ["Si", 0.0341, 0.1998, 0.9912], ["Si", 0.246, 0.007, 0.0087], ["Si", 0.0297, 0.7336, 0.0081], ["Si", 0.2327, 0.5175, 0.0036], ["Si", 0.5173, 0.2199, 0.9962], ["Si", 0.7169, 0.0097, 0.0051], ["Si", 0.4236, 0.7902, 0.9776], ["Si", 0.7434, 0.5514, 0.9934], ["O", 0.0342, 0.9604, 0.8114], ["O", 0.0432, 0.2232, 0.7043], ["O", 0.7014, 0.3091, 0.5377], ["O", 0.3908, 0.0301, 0.9065], ["O", 0.1361, 0.1359, 0.4068], ["O", 0.3401, 0.55, 0.8841], ["O", 0.5743, 0.8766, 0.7969], ["O", 0.8844, 0.3939, 0.8904], ["O", 0.6768, 0.0634, 0.8346], ["O", 0.5107, 0.7342, 0.5809], ["O", 0.8328, 0.1676, 0.8857], ["Si", 0.2838, 0.029, 0.5426], ["Si", 0.4009, 0.2641, 0.6667], ["O", 0.6451, 0.9974, 0.682], ["O", 0.8202, 0.6085, 0.7478], ["Si", 0.3029, 0.223, 0.5801], ["O", 0.1456, 0.5492, 0.5382], ["Si", 0.6681, 0.9916, 0.7934], ["O", 0.8055, 0.9581, 0.7781], ["O", 0.5071, 0.2888, 0.4837], ["O", 0.6265, 0.119, 0.9871], ["O", 0.5753, 0.1832, 0.8928], ["O", 0.586, 0.668, 0.7587], ["O", 0.1399, 0.6474, 0.9133], ["O", 0.9966, 0.124, 0.6302], ["Si", 0.8036, 0.503, 0.9075], ["O", 0.6672, 0.4933, 0.8871], ["Si", 0.9189, 0.878, 0.7972], ["O", 0.6466, 0.4544, 0.7319], ["O", 0.4015, 0.5649, 0.5396], ["O", 0.2398, 0.9809, 0.7698], ["O", 0.4402, 0.476, 0.441], ["Si", 0.9429, 0.2633, 0.9006], ["Si", 0.3875, 0.5489, 0.8392], ["O", 0.3601, 0.6996, 0.9447], ["O", 0.3592, 0.8256, 0.6359], ["O", 0.8022, 0.8037, 0.7012], ["O", 0.6902, 0.3012, 0.8373], ["O", 0.2664, 0.4818, 0.9565], ["O", 0.5833, 0.7253, 0.5068], ["Si", 0.7486, 0.4348, 0.5582], ["Si", 0.5402, 0.0599, 0.7157], ["O", 0.7445, 0.3966, 0.6079], ["O", 0.0409, 0.8254, 0.5007], ["O", 0.869, 0.6253, 0.891], ["O", 0.9138, 0.6929, 0.5425], ["O", 0.3822, 0.4839, 0.7419], ["O", 0.6188, 0.6144, 0.413], ["O", 0.7847, 0.88, 0.5142], ["Si", 0.7954, 0.9339, 0.6811], ["O", 0.8848, 0.4581, 0.5446], ["Si", 0.5334, 0.6384, 0.544], ["Si", 0.6779, 0.8236, 0.4849], ["O", 0.0688, 0.2808, 0.8742], ["O", 0.2703, 0.5225, 0.8098], ["O", 0.5408, 0.84, 0.9511], ["Si", 0.4345, 0.1749, 0.9091], ["O", 0.2739, 0.2615, 0.691], ["O", 0.1955, 0.6666, 0.6594], ["Al", 0.059, 0.0046, 0.6011], ["O", 0.7786, 0.9352, 0.6317], ["O", 0.1472, 0.0991, 0.9843], ["Si", 0.7485, 0.2727, 0.6307], ["Si", 0.0819, 0.7815, 0.923], ["O", 0.426, 0.9715, 0.7179], ["O", 0.5362, 0.9602, 0.6067], ["O", 0.5035, 0.1791, 0.69], ["Si", 0.6893, 0.5602, 0.7632], ["Si", 0.8566, 0.7675, 0.8787], ["O", 0.6434, 0.5408, 0.5535], ["O", 0.6143, 0.0784, 0.7562], ["O", 0.9687, 0.7958, 0.7596], ["O", 0.7589, 0.2916, 0.4503], ["O", 0.0254, 0.9799, 0.4471], ["Si", 0.6966, 0.1785, 0.8647], ["Si", 0.4983, 0.7519, 0.7873], ["Si", 0.9511, 0.1568, 0.6741], ["Si", 0.2575, 0.9724, 0.8947], ["O", 0.4709, 0.3946, 0.6666], ["O", 0.16, 0.0839, 0.8973], ["Al", 0.9893, 0.5622, 0.5223], ["O", 0.1922, 0.1007, 0.5777], ["O", 0.5867, 0.9243, 0.4607], ["Si", 0.1201, 0.5925, 0.6937], ["Si", 0.6857, 0.8113, 0.9479], ["O", 0.2297, 0.8358, 0.4474], ["Si", 0.9237, 0.8357, 0.5324], ["O", 0.8507, 0.793, 0.8305], ["O", 0.225, 0.8625, 0.7019], ["O", 0.3396, 0.9127, 0.9848], ["O", 0.3746, 0.2101, 0.6222], ["O", 0.3186, 0.2639, 0.4375], ["O", 0.704, 0.5207, 0.809], ["Si", 0.1781, 0.0023, 0.8135], ["Si", 0.6504, 0.0117, 0.6298], ["O", 0.9789, 0.2373, 0.9471], ["Si", 0.2738, 0.4799, 0.5376], ["O", 0.1322, 0.6366, 0.4167], ["O", 0.2547, 0.9261, 0.8476], ["O", 0.2728, 0.3643, 0.5715], ["O", 0.7644, 0.9228, 0.9678], ["Si", 0.1503, 0.3257, 0.7086], ["O", 0.8034, 0.4788, 0.9553], ["O", 0.7607, 0.7622, 0.4493], ["O", 0.2874, 0.4045, 0.4962], ["O", 0.3739, 0.15, 0.5436], ["O", 0.1731, 0.369, 0.7542], ["O", 0.4411, 0.234, 0.9537], ["Si", 0.1913, 0.2006, 0.8691], ["Al", 0.6598, 0.2884, 0.4897], ["Si", 0.2756, 0.5949, 0.9248], ["O", 0.7331, 0.8136, 0.9012], ["O", 0.2108, 0.0036, 0.5022], ["O", 0.633, 0.1202, 0.4183], ["O", 0.9679, 0.9404, 0.5641], ["O", 0.9866, 0.5273, 0.4681], ["O", 0.1164, 0.4465, 0.6816], ["O", 0.194, 0.1482, 0.823], ["Si", 0.313, 0.8963, 0.7389], ["O", 0.127, 0.6237, 0.9982], ["Si", 0.2506, 0.496, 0.7631], ["O", 0.9865, 0.8314, 0.8896], ["Si", 0.6366, 0.4382, 0.843], ["O", 0.9844, 0.6533, 0.6937], ["O", 0.454, 0.6782, 0.8265], ["Si", 0.4353, 0.8516, 0.596], ["Si", 0.8972, 0.7145, 0.7269], ["Si", 0.3903, 0.3579, 0.4657], ["O", 0.3481, 0.9073, 0.5605], ["O", 0.176, 0.603, 0.7387], ["Si", 0.2225, 0.8139, 0.6559], ["O", 0.4902, 0.4418, 0.8344], ["O", 0.8913, 0.0354, 0.6955], ["O", 0.6697, 0.1564, 0.6176], ["O", 0.3286, 0.2491, 0.8823], ["Al", 0.5031, 0.4548, 0.7131], ["O", 0.6988, 0.6774, 0.9694], ["O", 0.2003, 0.8703, 0.9231], ["O", 0.8338, 0.2559, 0.6681], ["O", 0.0006, 0.787, 0.9634], ["O", 0.3766, 0.781, 0.7608], ["Si", 0.128, 0.9101, 0.4744], ["O", 0.1287, 0.8929, 0.6299]]}, "structure_after_r2scan": {"lattice_angstrom": [[10.88, 0.0, 0.0], [0.0, 10.88, 0.0], [0.0, 0.0, 33.373]], "sites_fractional": [["Si", 0.0325, 0.0292, 0.4018], ["Si", 0.2485, 0.2227, 0.399], ["Si", 0.0294, 0.529, 0.4212], ["Si", 0.2198, 0.7505, 0.4055], ["Si", 0.5633, 0.9897, 0.417], ["Si", 0.7276, 0.2329, 0.407], ["Si", 0.5082, 0.5215, 0.401], ["Si", 0.7288, 0.708, 0.4051], ["Si", 0.1297, 0.3829, 0.372], ["Si", 0.3932, 0.0976, 0.3693], ["Si", 0.1185, 0.8779, 0.361], ["Si", 0.3713, 0.6429, 0.3664], ["Si", 0.6176, 0.3695, 0.3656], ["Si", 0.8759, 0.1323, 0.3678], ["Si", 0.6399, 0.8645, 0.3661], ["Si", 0.8844, 0.6085, 0.3712], ["Si", 0.0042, 0.2586, 0.3278], ["Si", 0.2556, 0.9983, 0.3249], ["Si", 0.9921, 0.7431, 0.3261], ["Si", 0.2497, 0.505, 0.3275], ["Si", 0.4959, 0.2407, 0.3262], ["Si", 0.7551, 0.0023, 0.3264], ["Si", 0.5014, 0.7561, 0.3253], ["Si", 0.7514, 0.4957, 0.3272], ["Si", 0.125, 0.125, 0.2852], ["Si", 0.375, 0.375, 0.2852], ["Si", 0.125, 0.625, 0.2852], ["Si", 0.375, 0.875, 0.2852], ["Si", 0.625, 0.125, 0.2852], ["Si", 0.875, 0.375, 0.2852], ["Si", 0.625, 0.625, 0.2852], ["Si", 0.875, 0.875, 0.2852], ["Si", 0.0, 0.0, 0.2445], ["Si", 0.25, 0.25, 0.2445], ["Si", 0.0, 0.5, 0.2445], ["Si", 0.25, 0.75, 0.2445], ["Si", 0.5, 0.0, 0.2445], ["Si", 0.75, 0.25, 0.2445], ["Si", 0.5, 0.5, 0.2445], ["Si", 0.75, 0.75, 0.2445], ["Si", 0.125, 0.375, 0.2037], ["Si", 0.375, 0.125, 0.2037], ["Si", 0.125, 0.875, 0.2037], ["Si", 0.375, 0.625, 0.2037], ["Si", 0.625, 0.375, 0.2037], ["Si", 0.875, 0.125, 0.2037], ["Si", 0.625, 0.875, 0.2037], ["Si", 0.875, 0.625, 0.2037], ["Si", 0.0, 0.25, 0.163], ["Si", 0.25, 0.0, 0.163], ["Si", 0.0, 0.75, 0.163], ["Si", 0.25, 0.5, 0.163], ["Si", 0.5, 0.25, 0.163], ["Si", 0.75, 0.0, 0.163], ["Si", 0.5, 0.75, 0.163], ["Si", 0.75, 0.5, 0.163], ["Si", 0.125, 0.125, 0.1222], ["Si", 0.375, 0.375, 0.1222], ["Si", 0.125, 0.625, 0.1222], ["Si", 0.375, 0.875, 0.1222], ["Si", 0.625, 0.125, 0.1222], ["Si", 0.875, 0.375, 0.1222], ["Si", 0.625, 0.625, 0.1222], ["Si", 0.875, 0.875, 0.1222], ["Si", 0.9917, 0.005, 0.0829], ["Si", 0.2482, 0.2525, 0.0816], ["Si", 0.0011, 0.4917, 0.08], ["Si", 0.2542, 0.749, 0.0824], ["Si", 0.4962, 0.0013, 0.0845], ["Si", 0.7482, 0.2584, 0.0764], ["Si", 0.5006, 0.5051, 0.0776], ["Si", 0.7484, 0.7506, 0.0825], ["Si", 0.1219, 0.36, 0.0361], ["Si", 0.3762, 0.1268, 0.0439], ["Si", 0.1198, 0.876, 0.0477], ["Si", 0.3833, 0.6435, 0.0362], ["Si", 0.6176, 0.3869, 0.0305], ["Si", 0.8743, 0.1208, 0.037], ["Si", 0.611, 0.8704, 0.0464], ["Si", 0.8732, 0.6238, 0.0423], ["Si", 0.031, 0.1983, 0.9927], ["Si", 0.24, 0.0022, 0.0093], ["Si", 0.0263, 0.7286, 0.0083], ["Si", 0.2331, 0.5162, 0.004], ["Si", 0.5112, 0.2133, 0.9966], ["Si", 0.7155, 0.0074, 0.006], ["Si", 0.4129, 0.7835, 0.9773], ["Si", 0.7375, 0.5472, 0.994], ["O", 0.019, 0.9589, 0.8117], ["O", 0.029, 0.2201, 0.7069], ["O", 0.7022, 0.3057, 0.5376], ["O", 0.3801, 0.0194, 0.9054], ["O", 0.1347, 0.1338, 0.4112], ["O", 0.3309, 0.5421, 0.8822], ["O", 0.5581, 0.8795, 0.7987], ["O", 0.8799, 0.3892, 0.8916], ["O", 0.6723, 0.0553, 0.8359], ["O", 0.5192, 0.7353, 0.5799], ["O", 0.8204, 0.1647, 0.8882], ["Si", 0.2828, 0.0247, 0.5412], ["Si", 0.3843, 0.2608, 0.6645], ["O", 0.6345, 0.0061, 0.683], ["O", 0.8146, 0.6073, 0.7462], ["Si", 0.3033, 0.217, 0.5789], ["O", 0.1492, 0.5433, 0.5389], ["Si", 0.6543, 0.9915, 0.7933], ["O", 0.79, 0.955, 0.7773], ["O", 0.517, 0.2937, 0.4811], ["O", 0.6231, 0.1151, 0.9883], ["O", 0.5645, 0.1753, 0.8928], ["O", 0.5871, 0.6738, 0.7606], ["O", 0.1327, 0.6371, 0.9136], ["O", 0.0045, 0.1133, 0.6334], ["Si", 0.7929, 0.4972, 0.9056], ["O", 0.6584, 0.4844, 0.8846], ["Si", 0.9042, 0.8771, 0.7962], ["O", 0.6373, 0.4587, 0.7288], ["O", 0.4049, 0.5628, 0.5419], ["O", 0.2231, 0.9684, 0.768], ["O", 0.4306, 0.476, 0.4397], ["Si", 0.9346, 0.2572, 0.9018], ["Si", 0.3795, 0.5441, 0.837], ["O", 0.3571, 0.6954, 0.9421], ["O", 0.3598, 0.8118, 0.6338], ["O", 0.7895, 0.8065, 0.7012], ["O", 0.6801, 0.2924, 0.8368], ["O", 0.267, 0.4796, 0.957], ["O", 0.5854, 0.719, 0.506], ["Si", 0.7538, 0.4282, 0.5593], ["Si", 0.5292, 0.0648, 0.7162], ["O", 0.7574, 0.3942, 0.6072], ["O", 0.0424, 0.8215, 0.5012], ["O", 0.8568, 0.6188, 0.8882], ["O", 0.9198, 0.6875, 0.5435], ["O", 0.3856, 0.4848, 0.7409], ["O", 0.6198, 0.61, 0.4163], ["O", 0.7846, 0.8721, 0.5152], ["Si", 0.7834, 0.9382, 0.681], ["O", 0.8871, 0.4535, 0.5424], ["Si", 0.5393, 0.6337, 0.5441], ["Si", 0.6792, 0.8186, 0.4847], ["O", 0.059, 0.2704, 0.8746], ["O", 0.2646, 0.5195, 0.807], ["O", 0.5347, 0.8384, 0.9545], ["Si", 0.424, 0.1642, 0.9089], ["O", 0.251, 0.2538, 0.6846], ["O", 0.1899, 0.6583, 0.657], ["Al", 0.058, 0.0013, 0.6009], ["O", 0.767, 0.9402, 0.6323], ["O", 0.1432, 0.0969, 0.9853], ["Si", 0.7127, 0.2958, 0.64], ["Si", 0.0735, 0.7712, 0.9222], ["O", 0.4195, 0.9704, 0.7195], ["O", 0.529, 0.9604, 0.6083], ["O", 0.4817, 0.1873, 0.6943], ["Si", 0.6829, 0.5592, 0.7608], ["Si", 0.8449, 0.7625, 0.878], ["O", 0.6478, 0.5371, 0.554], ["O", 0.5996, 0.0825, 0.7579], ["O", 0.9563, 0.7947, 0.7596], ["O", 0.7678, 0.2944, 0.4495], ["O", 0.0202, 0.9711, 0.4466], ["Si", 0.6871, 0.1722, 0.8651], ["Si", 0.4906, 0.7511, 0.7874], ["Si", 0.941, 0.1557, 0.6739], ["Si", 0.2469, 0.9616, 0.893], ["O", 0.4389, 0.3975, 0.6636], ["O", 0.1497, 0.073, 0.8966], ["Al", 0.9928, 0.5565, 0.5219], ["O", 0.1916, 0.0962, 0.5766], ["O", 0.5875, 0.9208, 0.4614], ["Si", 0.1113, 0.5899, 0.6915], ["Si", 0.6792, 0.8087, 0.9499], ["O", 0.2302, 0.833, 0.4472], ["Si", 0.9247, 0.8299, 0.5328], ["O", 0.836, 0.795, 0.8306], ["O", 0.2255, 0.8522, 0.6992], ["O", 0.3285, 0.9058, 0.9845], ["O", 0.3739, 0.1961, 0.6211], ["O", 0.3183, 0.2567, 0.4401], ["O", 0.6981, 0.5092, 0.8059], ["Si", 0.165, 0.9941, 0.8116], ["Si", 0.6429, 0.0235, 0.6286], ["O", 0.9735, 0.2339, 0.9484], ["Si", 0.2787, 0.4762, 0.5387], ["O", 0.1364, 0.6334, 0.4177], ["O", 0.2408, 0.9167, 0.8459], ["O", 0.2772, 0.3602, 0.573], ["O", 0.7602, 0.9208, 0.9683], ["Si", 0.1364, 0.3211, 0.7064], ["O", 0.7883, 0.4793, 0.9536], ["O", 0.7644, 0.7605, 0.4493], ["O", 0.2964, 0.3984, 0.4983], ["O", 0.373, 0.1454, 0.542], ["O", 0.1765, 0.3639, 0.7512], ["O", 0.4319, 0.2197, 0.9541], ["Si", 0.1808, 0.1902, 0.8685], ["Al", 0.6687, 0.291, 0.489], ["Si", 0.2714, 0.5884, 0.9235], ["O", 0.7248, 0.8058, 0.9032], ["O", 0.2081, 0.9997, 0.5013], ["O", 0.6384, 0.1182, 0.4217], ["O", 0.966, 0.9354, 0.5646], ["O", 0.9924, 0.5227, 0.4677], ["O", 0.0977, 0.4442, 0.6814], ["O", 0.1851, 0.139, 0.8224], ["Si", 0.3058, 0.89, 0.7372], ["O", 0.1276, 0.6224, 0.9988], ["Si", 0.2503, 0.4926, 0.7595], ["O", 0.9771, 0.8207, 0.8894], ["Si", 0.6284, 0.4307, 0.8401], ["O", 0.9808, 0.6615, 0.693], ["O", 0.4475, 0.6743, 0.8264], ["Si", 0.4371, 0.8484, 0.5946], ["Si", 0.8873, 0.7167, 0.7252], ["Si", 0.3937, 0.3555, 0.4655], ["O", 0.3486, 0.9043, 0.5595], ["O", 0.1725, 0.5986, 0.7361], ["Si", 0.2221, 0.8043, 0.6528], ["O", 0.4818, 0.4362, 0.8324], ["O", 0.8825, 0.0335, 0.6967], ["O", 0.6592, 0.1646, 0.6187], ["O", 0.3172, 0.2391, 0.883], ["Al", 0.4967, 0.4461, 0.7083], ["O", 0.691, 0.6781, 0.9737], ["O", 0.1918, 0.8601, 0.9221], ["O", 0.8293, 0.2506, 0.6665], ["O", 0.9946, 0.7784, 0.9632], ["O", 0.3693, 0.7768, 0.7606], ["Si", 0.1259, 0.9052, 0.4736], ["O", 0.1309, 0.8854, 0.6272]]}, "definitions": "The barrier for holes is the channel's valence edge less the insulator's, and that for electrons is the insulator's conduction edge less the channel's. By our own rule, the glass's valence edge passes over one filled level for every 20 anions, which in oxides usually puts it 0.2 to 0.7 eV under the highest, and with nitrogen can put it further. Its conduction edge passes over up to as many empty levels that are spread over fewer than ten atoms.", "run_times": ["r²SCAN and HSE06 on the channel's crystal in our DFT code (8 atoms): 26 s on 16 vCPUs (Intel Xeon).", "melt, quench and vibrations of the glass with PET-MAD, 6 runs (118 atoms): 2,426 to 2,746 s each on 4 vCPUs (AMD EPYC).", "r²SCAN relaxation of the glass in our DFT code, 6 runs (118 atoms): 82 to 181 s each on 16 vCPUs (AMD EPYC, Intel Xeon).", "levels of the glass in our DFT code, once with HSE06 and twice with dielectric-dependent PBE0, 6 runs (118 atoms): 219 to 574 s each on 16 vCPUs (AMD EPYC, Intel Xeon).", "melt and quench of the insulator on the channel with PET-MAD, 10 runs (231 atoms): 1,100 to 1,548 s each on 16 vCPUs (AMD EPYC).", "r²SCAN relaxation of the stack in our DFT code, 10 runs (231 atoms): 100 to 411 s each on 16 vCPUs (AMD EPYC, Intel Xeon)."]}